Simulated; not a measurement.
{"formula": "CaRh2As2", "space_group": "I4/mmm", "property": "altermagnetism and spin splitting", "method": {"name": "r²SCAN", "program": "dft", "known_error": "Its classing of a given order agreed with a second analysis for all 137 antiferromagnets in our tests, so it is as sure as the calculated order and structure."}, "caution": "The crystal's structure or ground state is in some doubt; see the notes after the results.", "values": {"is_altermagnet": false, "largest_spin_moment_within_a_sphere_μB": 0.29}, "structure": {"cell": {"a": 4.156, "c": 10.433}, "sites": [["Ca", "2a", 0, 0, 0], ["Rh", "4d", 0, 0.5, 0.25], ["As", "4e", 0, 0, 0.3754]], "relaxed_in": "r²SCAN", "starting_structure": "a calculated one from the Open Quantum Materials Database"}, "ground_state": {"method": "r²SCAN", "program": "dft", "energy_above_hull_meV_per_atom": 38, "magnetic_order": "antiferromagnetic", "kind_of_order_is_decided_in_this_method": false}, "notes_on_the_results": {"notes": ["In the calculated order, spins are parallel out to 4.16 Å, and opposed in all of the Rh–Rh pairs at 5.22 Å and in none at 5.88 Å. The real crystal's pattern can be another.", "It isn't an altermagnet, since a translation takes one spin's atoms to the other's, which makes the two spins' bands the same at every k-point. None of the orders that were searched is one.", "The remaining notes are on the crystal's structure and ground state.", "The magnetic order is undecided, since the lowest states are too close to rank with confidence. DFT often gives a metal weak moments that the real one lacks, so this one's may not be real."]}}